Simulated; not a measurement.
{"formula": "TbScGe", "space_group": "I4/mmm", "property": "magnetic ground state among collinear orders", "method": {"name": "r²SCAN", "program": "our DFT code", "known_error": "On metals with no moment on V to Ni or in an f shell in our tests, it told rightly whether a magnet has a net moment or is an antiferromagnet in 4 of 7, gave moments to 7 of 18 that have no magnetic order, and made weak magnets' moments several times too large. Its competing phases and elements may have used one too. Put on one zero, their energies agreed within 0.13 meV per atom in nine of ten, but about one magnetic run in fifty ended in another state."}, "notes": ["The moments are spins alone, and a site's is that within a sphere whose radius is about 0.4 of its atom's shortest bond.", "The polarisation is averaged over about 0.1 eV.", "Tb is calculated as trivalent, with its 4f electrons held in the core, so their moment and levels are left out. Its PAW file is pslibrary's, regenerated with an added f projector that was set by agreement with VASP.", "r²SCAN can give a metal moments that are too large, or that the real one lacks, and can choose the wrong order."], "caution": "Some of these results are doubtful; see the notes after them.", "values": {"magnetic_order_without_4f_moments": "ferromagnetic", "kind_of_order_is_decided_in_this_method": true, "net_moment_without_4f_moments_μB_per_formula_unit": 0.9, "magnetisation_without_4f_moments_T": 0.15, "site_moments_without_4f_moments_μB": {"Tb": 0.2, "Sc": 0.26, "Ge": -0.05}, "spin_polarisation_at_fermi_level_percent_without_4f_moments": 48, "list_of_orders": [{"order": "parallel spins", "energy_meV_per_magnetic_atom": 0}, {"order": "spins opposed in all of the Tb–Tb pairs at 5.53 Å (no moment on Sc)", "energy_meV_per_magnetic_atom": 13.0}, {"order": "another order (no moment on Tb)", "energy_meV_per_magnetic_atom": 29}, {"order": "no moments", "energy_meV_per_magnetic_atom": 30}]}, "structure": {"cell": {"a": 4.238, "c": 15.565}, "sites": [["Tb", "4e", 0, 0, 0.1776], ["Sc", "4c", 0, 0.5, 0], ["Ge", "4e", 0, 0, 0.373]], "relaxed_in": "r²SCAN", "starting_structure": "a calculated one from the Materials Project"}, "measured": ["The measured magnetic order is ferromagnetic, by magnetisation and specific heat, on a polycrystal (Tencé et al., Journal of Alloys and Compounds, 2013). The calculation holds the 4f electrons of Tb in the core, and so leaves out their moments.", "A real order can be non-collinear, or repeat over a longer distance than any of the few arrangements that are calculated."], "ground_state": {"method": "r²SCAN", "program": "our DFT code", "energy_above_hull_meV_per_atom": 0}, "notes_on_the_results": {"notes": ["By their coarse meshes of k-points, the list's energies can be several meV off.", "This is the lowest state found from 11 collinear starts. The list's distances and energies, per Tb or Sc atom, are from rougher runs with fewer k-points, on the structure relaxed from parallel spins. With the two compared states relaxed and with the full k-points, the best other state lies 13.2 meV per Tb or Sc atom higher."]}}